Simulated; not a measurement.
{"formula": "Ba4Mn3ScO12", "space_group": "R-3m", "property": "surface energy and work function", "of": {"face": "(0 1 -1 2)", "terminations": ["Ba, with 2 O at 0.14 Å beneath it as cut", "BaO, with BaO at 0.62 Å beneath it as cut"]}, "method": {"name": "r²SCAN on a slab", "program": "dft", "known_error": "In our r²SCAN tests on four faces of Fe and Ni, work functions were 0.25 to 1.0 eV too low, and Fe's mean surface energy matched measurement; other magnets' are untested."}, "notes": ["The slab was started in the crystal's magnetic order, and no other was tried at the face.", "The surface stress is rough: in our test on one face of a metal, it went from 0.8 to 1.9 N/m with the mesh and the thickness.", "The moments are sizes, for each element's outermost atoms, however deep those lie. Each is within a sphere whose radius is about 0.4 of its atom's shortest bond, so a change in that bond at the face changes the value by that alone.", "The cut breaks 28.4 Ba–O (2.79 to 2.98 Å), 1.8 Mn–O (1.86 Å) and 1.8 Sc–O (2.10 Å) bonds per nm², for the two new faces together.", "The slab's two sides differ, so its energy and stress are their means, and any pair of numbers is in the order of the terminations.", "The slab's atoms weren't shaken in DFT, so any distortion that orders the orbitals at the face may have been missed. In our tests with a U on six faces whose ions have a choice of orbitals, shaking lowered two surface energies, by 12 and 23%.", "The slab is bare and stoichiometric. A learned potential (PET-OMat) chose its cut and starting positions, from which r²SCAN relaxed it, with its middle held. A reconstruction may have been missed, and no other thickness was tried.", "The remaining notes are on the crystal's structure and ground state.", "Without a U, r²SCAN can turn an insulating oxide or halide with moments into a metal.", "r²SCAN can give a metal moments that are too large, or that the real one lacks, and can choose the wrong order."], "caution": "Some of these results are doubtful; see the notes after them.", "values": {"mean_surface_energy_J_per_m2": 0.96, "work_function_eV": [5.05, 3.64], "mean_tensile_surface_stress_averaged_over_directions_N_per_m": 1.0, "outer_atoms_move_out_from_slab_middle_A": [{"Ba": -0.13}, {"O": -0.04, "Ba": -0.18}], "moment_within_spheres_of_topmost_atoms_μB": [{"Mn": 1.84}, {"Mn": 2.01}], "their_moment_within_spheres_in_the_crystal_μB": [{"Mn": 2.17}, {"Mn": 2.17}]}, "structure": {"cell": {"a": 5.725, "c": 27.858}, "sites": [["Ba", "6c", 0, 0, 0.2144], ["Ba", "6c", 0, 0, 0.3708], ["Mn", "3a", 0, 0, 0], ["Mn", "6c", 0, 0, 0.0905], ["Sc", "3b", 0, 0, 0.5], ["O", "18h", 0.1466, 0.8534, 0.9567], ["O", "18h", 0.1585, 0.8415, 0.1244]], "relaxed_in": "r²SCAN", "starting_structure": "a guess, made by putting other elements into another crystal's structure, and relaxing or resizing it with learned potentials", "slab": {"atoms": 80, "thickness_A": 18.7, "surface_cell": {"a": 5.73, "b": 9.82, "gamma": 90.0}}}, "ground_state": {"method": "r²SCAN", "program": "dft", "energy_above_hull_meV_per_atom": 6, "magnetic_order": "antiferromagnetic"}, "notes_on_the_results": {"notes": ["In r²SCAN+U (U = 1.7 eV on Mn) the crystal is a metal. Here it's relaxed and cut without the U, which our slabs keep only for closed shells, or for magnets with a clear gap. The slab's d or f electrons may still have settled in other orbitals than the crystal's, which isn't checked directly.", "Another cut of this face gives 1.03 J/m².", "The remaining notes are on the crystal's structure and ground state.", "In its magnetic order, a distortion strains the crystal by up to 0.7% and shifts atoms by up to 0.02 Å, which is averaged out in the structure that is given.", "The ground state's Fermi level lies about 0.1 eV below a gap of about 2.1 eV, with 2 holes between them for every 40 atoms. A functional without exact exchange, or a high symmetry, can spread out a carrier that the real crystal traps."]}, "run_times": {"this_property": ["The learned potential PET-OMat, first guess at the structure, which DFT may not use (40 atoms): 12 s on 4 vCPUs (Intel Xeon).", "The learned potential PET-OMat, screening and relaxations of candidate slabs, 6 runs: from 10 s (at most 96 atoms) to 7.7 min (at most 166 atoms, 7 faces) on 16 vCPUs, summing to 16 min.", "r²SCAN relaxation in a fixed cell, 6 runs (spin-polarised, cell with vacuum): from 10 min (80 atoms, 28 k-points, 6 steps) to 39 min (120 atoms, 16 k-points, 10 steps) on 16 vCPUs (Intel Xeon), summing to 1.8 h.", "r²SCAN single point, 9 runs (spin-polarised): from 2.3 min (40 atoms, 420 k-points) to 21 min (120 atoms, 30 k-points, cell with vacuum) on 16 vCPUs (Intel Xeon), summing to 1.7 h.", "r²SCAN single point with band energies, 2 runs (120 atoms, 30 k-points, bands at 14 k-points, spin-polarised, cell with vacuum): 21 to 25 min each on 16 vCPUs (Intel Xeon).", "Together these used 73 vCPU-hours.", "These runs were for 6 cuts of its faces together."]}}